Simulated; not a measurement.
{"formula": "Cu2ZnIn2S5", "space_group": "Cm", "property": "self-trapping of a carrier as a small polaron", "of": {"carrier": "electron"}, "method": {"name": "r²SCAN supercell at one k-point, searched from several distortions in PBEsol, with the carrier's self-interaction avoided by taking its energy from an orbital of the distorted, neutral cell and its forces from a run with a twentieth of it, and corrected for the cell's size", "program": "VASP 6.6.1, with our DFT code for the permittivities, and pydefect 0.10.1 for the correction", "known_error": "In 34 cases in oxides and halides, of which only three were free holes, it agreed with measurement on whether a carrier traps itself."}, "notes": ["A starting distortion around a single atom was calculated for In, and for no other element.", "Only a few of the crystal's bonds and sites were distorted, so a trap elsewhere isn't ruled out.", "The remaining notes are on the crystal's structure and ground state.", "r²SCAN puts Cu's and Ag's filled d levels too high, so such a compound's gap is typically 0.6 to 1.1 eV too narrow, and can close."], "values": {"trapping_energy_eV": 0.0}, "structure": {"cell": {"a": 20.263, "b": 3.91, "c": 5.477, "beta": 105.68}, "sites": [["Cu", "2a", 0, 0, 0], ["Cu", "2a", 0.1998, 0, 0.2017], ["Zn", "2a", 0.4062, 0, 0.4154], ["In", "2a", 0.5965, 0, 0.6031], ["In", "2a", 0.8025, 0, 0.8183], ["S", "2a", 0.1005, 0, 0.3269], ["S", "2a", 0.3004, 0, 0.5311], ["S", "2a", 0.4963, 0, 0.7749], ["S", "2a", 0.7001, 0, 0.98], ["S", "2a", 0.9073, 0, 0.1755]], "relaxed_in": "r²SCAN", "starting_structure": "a calculated one from the Materials Project"}, "ground_state": {"method": "r²SCAN", "program": "our DFT code", "energy_above_hull_meV_per_atom": 12, "magnetic_order": "none"}, "notes_on_the_results": {"notes": ["The supercell has 50 atoms, and its images lie 9.5 Å apart. In that cell, at one mean-value k-point, away from Γ, VASP relaxed three starting distortions with PBEsol, in which none bound the electron, and then the likeliest that hadn't stayed localised with r²SCAN. In r²SCAN, at that k-point, the undistorted cell's lowest empty orbital is 58% on S, 29% on In and 11% on Cu, counting only what lies within spheres about the atoms, which would miss much of it if it is s-like.", "No self-trapped electron was found. Held on and around one In (one with 4 S neighbours), it costs 1.12 eV more than a free electron at the conduction-band bottom, and is on the verge of spreading out. So the trapping energy is given as 0. A large polaron, wider than the cell, isn't ruled out."]}, "run_times": {"this_property": ["Our DFT code, r²SCAN single point (10 atoms, 48 k-points): 11 s on 4 vCPUs (Intel Xeon 6975P-C).", "Our DFT code, r²SCAN DFPT permittivity and Born charges with their ground state (10 atoms, 48 k-points): 2.2 min on 16 vCPUs (AMD EPYC).", "Our DFT code, r²SCAN DFPT Γ-point phonons with their ground state (10 atoms, 48 k-points): 14 min on 16 vCPUs (AMD EPYC).", "pydefect, finite-size charge corrections, 2 runs: 2 to 3 s each on 4 vCPUs (Intel Xeon)."]}}